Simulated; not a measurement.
{"formula": "Ag3In2Ga2", "space_group": "C2/m", "property": "electric field gradients and quadrupole couplings", "method": {"name": "r²SCAN", "program": "dft", "known_error": "In our tests on 74 crystals, 83 quadrupole couplings of various elements lay typically 10% from the measured ones, and within 25% four times in five, though small ones can be far off."}, "notes": ["The gradients are for atoms at rest. Vzz is the tensor's principal value of largest size. A coupling is the size of eQVzz/h, for the isotope's tabulated quadrupole moment Q (Stone, IAEA, INDC(NDS)-0833, 2021). A site's number counts its element's sites in the structure's order.", "Spin–orbit coupling is left out, which can move the gradients at and beside In. In our tests it moved some heavy elements' by next to nothing, and Bi's in Bi₂Se₃ by over half."], "caution": "Some of these results are doubtful; see the notes after them.", "values": {"sites": {"Ag1": {"Vzz_1e21_V_per_m2": 2.94, "asymmetry": 0.43}, "Ag2": {"Vzz_1e21_V_per_m2": 4.72, "asymmetry": 0.27}, "In": {"Vzz_1e21_V_per_m2": 9.39, "asymmetry": 0.09, "isotope": "115In", "quadrupole_coupling_size_MHz": 175, "highest_NQR_line_MHz": 29.2}, "Ga": {"Vzz_1e21_V_per_m2": -5.78, "asymmetry": 0.37, "Vzz_axis": "at 28° to its shortest bond (to Ga)", "isotope": "69Ga", "quadrupole_coupling_size_MHz": 23.9, "highest_NQR_line_MHz": 12.2}}}, "structure": {"cell": {"a": 12.663, "b": 4.678, "c": 5.214, "beta": 114.22}, "sites": [["Ag", "2a", 0, 0, 0], ["Ag", "4i", 0.2585, 0, 0.1599], ["In", "4i", 0.3761, 0, 0.7492], ["Ga", "4i", 0.1127, 0, 0.5996]], "relaxed_in": "r²SCAN", "starting_structure": "a calculated one from the Alexandria database"}, "ground_state": {"method": "r²SCAN", "program": "dft", "energy_above_hull_meV_per_atom": 60, "magnetic_order": "none"}, "notes_on_the_results": {"notes": ["By Löwdin's projections, Ga's p orbital along the axis of Vzz holds 0.85 electrons, and the two across it 0.71 each on average. These counts move charge from anions to cations, so they compare only between sites with like neighbours, and to about 0.03 electron. In our tests an imbalance of under 0.2 electron followed the gradient poorly.", "At Ag1, Ag2 and In, a coarser mesh of k-points may change the gradient by up to a quarter, or by 0.04 × 10²¹ V/m² where it is small."]}, "run_times": {"this_property": ["r²SCAN single point with electric field gradients, 2 runs (7 atoms): 15 s (1,296 k-points) and 31 s (3,087 k-points) on 16 vCPUs (AMD EPYC).", "r²SCAN single point (7 atoms, 768 k-points): 13 s on 16 vCPUs (AMD EPYC).", "Together these used 16 vCPU-minutes."]}}